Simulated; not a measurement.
{"formula": "K3Ag2PdF9", "space_group": "P-3m1", "property": "effective masses", "method": {"name": "r²SCAN without spin–orbit coupling or phonons, as the bare bands' conductivity masses, averaged over each edge's carriers at 300 K", "program": "The DFT code and BoltzTraP2 26.3.1"}, "notes": ["A carrier's mass is the harmonic mean over directions.", "The distance to the next band is the least at one k-point, among the states within 0.1 eV of the edge.", "The remaining notes are on the crystal's structure and ground state.", "r²SCAN puts Cu's and Ag's filled d levels too high, so such a compound's gap is typically 1 to 2 eV too narrow, and can close."], "caution": "Some of these results are doubtful; see the notes after them.", "structure": {"cell": {"a": 6.114, "c": 7.482}, "sites": [["K", "1a", 0, 0, 0], ["K", "2d", "1/3", "2/3", 0.2846], ["Ag", "2d", "1/3", "2/3", 0.8177], ["Pd", "1b", 0, 0, 0.5], ["F", "3e", 0.5, 0, 0], ["F", "6i", 0.1538, 0.8462, 0.6552]], "relaxed_in": "r²SCAN", "starting_structure": "a calculated one from the Alexandria database"}, "values": {"electron_mass_mₑ": 0.72, "electron_masses_by_direction_mₑ": {"in the ab plane": 0.58, "along c": 1.4}, "electron_density_of_states_mass_mₑ": 1.7, "effective_density_of_conduction_states_at_300_K_per_cm3": 5.4e+19, "conduction_bottom_at": "L", "distance_to_the_next_conduction_band_eV": 0.53, "hole_mass_mₑ": 0.54, "hole_masses_by_direction_mₑ": {"in the ab plane": 0.66, "along c": 0.4}, "hole_density_of_states_mass_mₑ": 4.7, "effective_density_of_valence_states_at_300_K_per_cm3": 2.6e+20, "valence_top_at": "L", "distance_to_the_next_valence_band_eV": 0.0}, "ground_state": {"method": "r²SCAN", "program": "dft", "energy_above_hull_meV_per_atom": 18, "magnetic_order": "none"}, "notes_on_the_results": {"notes": ["The gap of these bands, 0.11 eV, is well under HSE06's with spin–orbit coupling, 0.49, so their edges may be other states than the real ones, or have other shapes."], "on_the_method": {"known_error": "These bands' gap is far from HSE06's, which our tests don't cover, and a light band's mass can then be off by a factor of two or more."}}, "run_times": {"this_property": ["r²SCAN single point with band energies (15 atoms, 5×5×5 k-mesh, bands at 38 k-points): 15 s on 4 vCPUs (Intel Xeon).", "r²SCAN single point with band energies, 5 runs (15 atoms, 5×5×5 k-mesh): from 13 s (bands at 229 k-points) to 21 s (bands at 320 k-points) on 16 vCPUs (Intel Xeon), summing to 83 s.", "BoltzTraP2, band interpolation and Boltzmann transport (15 atoms, 4 bands, 750 irreducible k-points): 26 s on 4 vCPUs (Intel Xeon).", "Together these used 25 vCPU-minutes."]}}